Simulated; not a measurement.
{"formula": "Nb6PdSn", "space_group": "Cmmm", "property": "electric field gradients and quadrupole couplings", "method": {"name": "r²SCAN", "program": "our DFT code", "known_error": "In our tests on 74 crystals, 83 quadrupole couplings of various elements lay typically 10% from the measured ones, and within 25% four times in five, though small ones can be far off."}, "notes": ["The gradients are for atoms at rest. Vzz is the tensor's principal value of largest size. A coupling is the size of eQVzz/h, for the isotope's tabulated quadrupole moment Q (Stone, IAEA, INDC(NDS)-0833, 2021). A site's number counts its element's sites in the structure's order.", "Spin–orbit coupling is left out, which can move the gradients at and beside Sn. In our tests it moved some heavy elements' by next to nothing, and Bi's in Bi₂Se₃ by over half.", "The gradient at Pd is what is left of large parts that cancel. In our repeats of gradients over 0.3 × 10²¹ V/m² that passed our other checks, our DFT code's and VASP's sizes differed by over a quarter at 3 of 36 sites of Pd and 12 of 55 of Pt."], "caution": "Some of these results are doubtful; see the notes after them.", "structure": {"cell": {"a": 7.162, "b": 8.928, "c": 4.477}, "sites": [["Nb", "4e", 0.25, 0.25, 0], ["Nb", "4h", 0.2345, 0, 0.5], ["Nb", "4j", 0, 0.2566, 0.5], ["Pd", "2a", 0, 0, 0], ["Sn", "2b", 0.5, 0, 0]], "relaxed_in": "r²SCAN", "starting_structure": "a calculated one from the Alexandria database"}, "values": {"sites": {"Nb1": {"Vzz_1e21_V_per_m2": 3.48, "asymmetry": 0.67, "Vzz_axis": "at 26° to its shortest bond (to Sn)", "isotope": "93Nb", "quadrupole_coupling_size_MHz": 26.9, "highest_NQR_line_MHz": 4.32}, "Nb2": {"Vzz_1e21_V_per_m2": 2.93, "asymmetry": 0.9, "Vzz_axis": "along c", "isotope": "93Nb", "quadrupole_coupling_size_MHz": 22.7, "highest_NQR_line_MHz": 3.52}, "Nb3": {"Vzz_1e21_V_per_m2": -5.03, "asymmetry": 0.25, "Vzz_axis": "along a", "isotope": "93Nb", "quadrupole_coupling_size_MHz": 38.9, "highest_NQR_line_MHz": 6.46}, "Pd": {"Vzz_1e21_V_per_m2": 1.31, "asymmetry": 0.13, "isotope": "105Pd", "quadrupole_coupling_size_MHz": 20.9, "highest_NQR_line_MHz": 6.25}, "Sn": {"Vzz_1e21_V_per_m2": 4.28, "asymmetry": 0.19}}}, "ground_state": {"method": "r²SCAN", "program": "our DFT code", "energy_above_hull_meV_per_atom": 69, "magnetic_order": "none"}, "notes_on_the_results": {"notes": ["By Löwdin's projections, Nb1's d orbitals hold 4.32 electrons, and dxy + dx²−y² − (dxz + dyz)/2 − dz² is +0.11, with z along the axis of Vzz; Nb2's d orbitals hold 4.29 electrons, and dxy + dx²−y² − (dxz + dyz)/2 − dz² is +0.17, with z along the axis of Vzz; Nb3's d orbitals hold 4.40 electrons, and dxy + dx²−y² − (dxz + dyz)/2 − dz² is −0.06, with z along the axis of Vzz. These counts move charge from anions to cations, so they compare only between sites with like neighbours, and to about 0.03 electron. A positive imbalance makes Vzz more positive, but uneven p orbitals, which aren't counted, often outweigh it.", "At Pd and Sn, a coarser mesh of k-points may change the gradient by up to a quarter, or by 0.04 × 10²¹ V/m² where it is small.", "Where the asymmetry is near 1, Vzz's sign and axis say little."]}, "run_times": {"this_property": ["Our DFT code, r²SCAN single point with electric field gradients, 2 runs (8 atoms): 14 s (1,296 k-points) and 25 s (2,744 k-points) on 16 vCPUs (AMD EPYC).", "Our DFT code, r²SCAN single point (8 atoms, 588 k-points): 29 s on 4 vCPUs (AMD EPYC).", "Together these used 12 vCPU-minutes."]}}